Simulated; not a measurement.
{"formula": "MgInVO4", "space_group": "P4_122", "property": "altermagnetism and spin splitting", "method": {"name": "r²SCAN+U (U = 1 eV on V)", "program": "dft", "known_error": "Its classing of a given order agreed with a second analysis for all 137 antiferromagnets in our tests, and r²SCAN overstated the largest splitting by 40% in the one metal that we set against photoemission (Yang et al., arXiv:2405.12575)."}, "notes": ["These values belong to the calculated collinear order, which may well not be the real one, and another order would have others.", "The remaining notes are on the crystal's structure and ground state.", "In our tests on oxides, the gap in r²SCAN with a U missed measured ones by 0.5 eV on average, and was about as often too wide as too narrow.", "r²SCAN+U can choose the wrong magnetic order, or give one to a crystal that really has none."], "caution": "Some of these results are doubtful; see the notes after them.", "structure": {"cell": {"a": 6.079, "c": 8.731}, "sites": [["Mg", "4a", 0, 0.2499, 0], ["In", "4c", 0.2484, 0.2484, 0.375], ["V", "4b", 0.5, 0.2506, 0], ["O", "8d", 0.0281, 0.2583, 0.7604], ["O", "8d", 0.2572, 0.4765, 0.987]], "relaxed_in": "r²SCAN+U (U = 1 eV on V)", "starting_structure": "a calculated one from the Open Quantum Materials Database"}, "values": {"is_altermagnet": true, "largest_spin_moment_within_a_sphere_μB": 1.53, "wave_type": "d", "mean_splitting_in_the_top_1_eV_of_filled_states_eV": 0.041, "mean_splitting_in_the_bottom_1_eV_of_empty_states_eV": 0.035, "largest_splitting_in_those_filled_states_eV": 0.318, "is_clearly_below_other_sorts_of_order": false, "best_other_order_less_best_altermagnet_meV_per_magnetic_atom": 0.2}, "ground_state": {"method": "r²SCAN+U", "program": "dft", "energy_above_hull_meV_per_atom": 21, "magnetic_order": "antiferromagnetic"}, "notes_on_the_results": {"notes": ["In the calculated order, spins are opposed in all of the V–V pairs at 3.06 Å. The real crystal's pattern can be another.", "It is an altermagnet, of d-wave type. No translation or inversion takes one spin's atoms to the other's, but a fourfold screw rotation does. So the two spins' bands are split, with a sign that changes across two surfaces through Γ. Of the orders that were searched, the best that isn't an altermagnet lies within 0.5 meV per V of it, which is too close to rank. That compares the best order of each sort on the structure and k-points of the search's rougher runs, and so leaves out what each gains by relaxing. An order that alternates from cell to cell is no altermagnet. For each of the 5 distinct ways to double the cell, the one that is most like this order was also run, with no atom moved from this order's own relaxed structure. The lowest of those, which alternates across the (110) planes, lies within 0.5 meV per V of it, which is too close to rank. The energy that is given for the best other order counts the lowest of the doubled cells too.", "The splittings leave out spin–orbit coupling, and are between each band and the same band of the other spin at its k-point. A mean splitting is over a mesh of 251 k-points that is skewed to keep off the planes where symmetry allows no splitting. The largest splitting found in the top 1 eV of the filled states is 0.32 eV, between −0.46 and −0.14 eV from the valence top, at X. Bands are paired in order of energy, which understates a splitting where they cross."]}, "run_times": {"this_property": ["r²SCAN+U single point with band energies (28 atoms, 108 k-points, bands at 125 k-points, spin-polarised): 65 s on 16 vCPUs (AMD EPYC).", "r²SCAN+U single point, 6 runs (spin-polarised): from 14 s (28 atoms, 64 k-points) to 94 s (56 atoms, 32 k-points) on 16 vCPUs (AMD EPYC), summing to 4.3 min.", "Together these used 87 vCPU-minutes."]}}